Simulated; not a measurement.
{"formula": "Li3AcP2", "space_group": "P-3m1", "property": "spin–orbit splittings at the band edges", "method": {"name": "r²SCAN with spin–orbit coupling", "program": "dft", "known_error": "In our tests on 11 semiconductors with no atom heavier than tellurium, r²SCAN's split-off energies were typically 5% under the measured ones (in Carrier and Wei, arXiv:cond-mat/0403409), while its gaps are usually too narrow, and its spin splittings have had only one test against measurement (Sakano et al., arXiv:1205.3005)."}, "notes": ["The bands, and so the gap, were made self-consistent with spin–orbit coupling, with no atom moved.", "The crystal has an inversion, which with time reversal keeps every level twofold, so no band's spins are split."], "structure": {"cell": {"a": 4.318, "c": 7.097}, "sites": [["Li", "1a", 0, 0, 0], ["Li", "2d", "1/3", "2/3", 0.1315], ["Ac", "1b", 0, 0, 0.5], ["P", "2d", "1/3", "2/3", 0.7691]], "relaxed_in": "r²SCAN", "starting_structure": "a guess, made by putting other elements into another crystal's structure, and relaxing or resizing it with learned potentials"}, "values": {"r²SCAN_gap_without_the_coupling_eV": 1.05, "r²SCAN_gap_with_the_coupling_eV": 1.04, "valence_top_at": "Γ", "conduction_bottom_at": "L", "valence_spin_splitting_meV": 0, "valence_spin_splitting_coefficient_α_eV_Å": 0, "conduction_spin_splitting_meV": 0, "conduction_spin_splitting_coefficient_α_eV_Å": 0}, "ground_state": {"method": "r²SCAN", "program": "dft", "energy_above_hull_meV_per_atom": 0, "magnetic_order": "none"}, "notes_on_the_results": {"notes": ["Without the coupling, neither edge is a threefold level that lies clear of the other bands, so no split-off energy is given.", "The remaining notes are on the crystal's structure and ground state.", "At its size, the gap in r²SCAN is typically 20 to 40% too narrow, by our tests, and can be under half the real one."]}, "run_times": {"this_property": ["r²SCAN+SOC single point with band energies (6 atoms, 108 k-points, with a search for the band edges over many further k-points): 36 s on 16 vCPUs (Intel Xeon)."]}}